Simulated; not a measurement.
{"formula": "La2CoNi3P4", "space_group": "P-4m2", "property": "magnetic moments under pressure", "method": {"name": "r²SCAN, from cells of slightly less and more volume with the shape and atoms relaxed, at 0 K", "program": "dft", "known_error": "In our tests of r²SCAN on three strongly magnetic metals, the net moment's fall with pressure was within 12% of the measured one in two of them, but three times too small in YFe₂, and in 29 crystals whose d ln m/d ln V was 1 or more, another meta-GGA found no magnetic order in half, and typically differed by a factor of two in the rest."}, "notes": ["The remaining notes are on the crystal's structure and ground state.", "r²SCAN puts the magnetic metals Cr, Fe and Co too low in energy beside many of their compounds, so one that has been made can seem unstable, most of all where that element is among its competing phases.", "r²SCAN can give a metal moments that are too large, or that the real one lacks, and can choose the wrong order."], "caution": "The crystal's structure or ground state is in some doubt; see the notes after the results.", "values": {"log_moment_slope_with_log_volume": 0.99, "hydrostatic_bulk_modulus_GPa": 135}, "structure": {"cell": {"a": 4.073, "c": 9.308}, "sites": [["La", "2g", 0, 0.5, 0.2516], ["Co", "1a", 0, 0, 0], ["Ni", "1b", 0.5, 0.5, 0], ["Ni", "2g", 0, 0.5, 0.6087], ["P", "1c", 0.5, 0.5, 0.5], ["P", "1d", 0, 0, 0.5], ["P", "2g", 0, 0.5, 0.8712]], "relaxed_in": "r²SCAN", "starting_structure": "a calculated one from the Alexandria database"}, "ground_state": {"method": "r²SCAN", "program": "dft", "energy_above_hull_meV_per_atom": 24, "magnetic_order": "ferromagnetic", "kind_of_order_is_decided_in_this_method": false}, "notes_on_the_results": {"notes": ["With 2% less and more volume (steps of 0.02 in ln V), and the shape and atoms relaxed, in the same magnetic order, the pressure changes by +2.82 and −2.56 GPa, which is a bulk modulus of 135 GPa. Each 1% of volume changes a by 0.33% and c by 0.35%.", "The integral of the spin density's size, which is 0.23 μB per atom, changes by −1.98% when squeezed and by +1.96% when stretched, so d ln m/d ln V is 0.99. The net moment changes by −0.015 and +0.017 μB per formula unit.", "The remaining notes are on the crystal's structure and ground state.", "The magnetic order is undecided, since the lowest states are too close to rank with confidence."]}, "run_times": {"this_property": ["r²SCAN relaxation in a fixed cell, 5 runs (10 atoms, 576 k-points, spin-polarised): from 22 s to 55 s (both of those: 4 steps) on 16 vCPUs, summing to 2.9 min."]}}